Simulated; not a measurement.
{"formula": "Ag2ZnSiS4", "space_group": "Pc", "property": "point defect", "of": {"defect": "F on S's site", "site": ["S", "2a", 0.8166, 0.3406, 0.7188]}, "method": {"name": "r²SCAN supercell at one k-point, searched from several starting structures in PBEsol, corrected for its size, and set against HSE06's band edges", "program": "VASP 6.6.1, with our DFT code for the band edges and the permittivity, and pydefect 0.10.1 for the correction", "known_error": "Twenty donors' levels were 0.15 eV from measured ones on average, but the seven deeper than 0.1 eV were 0.4 off and the worst 1.4; formation energies were 0.5 eV off for Schottky and Frenkel pairs, nearly all in halides, and a like calculation of neutral oxygen vacancies was 0.8 eV off."}, "notes": ["The remaining notes are on the crystal's structure and ground state.", "r²SCAN puts Cu's and Ag's filled d levels too high, so such a compound's gap is typically 0.6 to 1.1 eV too narrow, and can close."], "caution": "Some of these results are doubtful; see the notes after them.", "values": {"host_band_gap_eV": 2.95, "stable_charges": [1, -1], "transition_levels": [{"charges": "+1/-1", "above_valence_band_eV": 2.38, "below_conduction_band_eV": 0.57}], "formation_energy_with_fermi_level_at_valence_band_top_eV": {"+1": -0.24, "0": 2.45, "-1": 4.53}, "formation_energy_with_fermi_level_in_mid_gap_eV": 1.24, "growth_for_these_energies": {"favours_the_defect": "most", "chemical_potentials_from_elements_at_0_K_eV": {"F": -4.0, "S": -0.68}, "in_equilibrium_with": ["elemental Ag", "solid SiS₂ from the Materials Project", "solid ZnS from the Materials Project", "solid SiF₄ from the Materials Project"]}, "capture_of_a_carrier": {"charge_before": -1, "captures": "hole", "zero_phonon_line_eV": 2.08, "relaxation_energy_eV": 1.05, "mean_phonon_energy_meV": null, "huang_rhys_factor": null, "classical_barrier_to_nonradiative_capture_eV": null, "emission_peak_if_radiative_eV": 1.03, "emission_width_at_300_K_eV": 0.56}}, "structure": {"cell": {"a": 6.427, "b": 6.553, "c": 10.163, "beta": 128.8}, "sites": [["Ag", "2a", 0, 0.1536, 0], ["Ag", "2a", 0.234, 0.3205, 0.7475], ["Zn", "2a", 0.7418, 0.3142, 0.242], ["Si", "2a", 0.4979, 0.184, 0.4951], ["S", "2a", 0.1529, 0.1994, 0.4816], ["S", "2a", 0.4096, 0.3156, 0.2733], ["S", "2a", 0.6124, 0.1265, 0.0075], ["S", "2a", 0.8166, 0.3406, 0.7188]], "relaxed_in": "r²SCAN", "starting_structure": "a calculated one from the Materials Project"}, "ground_state": {"method": "r²SCAN", "program": "our DFT code", "energy_above_hull_meV_per_atom": 0, "magnetic_order": "none"}, "notes_on_the_results": {"notes": ["Charges from +1 to −1 were calculated, in a supercell of 64 atoms whose images lie 12.1 Å apart. There, at one mean-value k-point, away from Γ, VASP relaxed twelve defect structures with PBEsol, and then, with r²SCAN, the best at each charge that the defect held. A relaxation stops, often at its first step in the second functional, once it is predicted to gain under 4 meV more in the first or 8 meV in the second, and that gain is counted. One that runs out of steps may have up to 50 meV left. The size correction (after Kumagai and Oba) uses a static permittivity of 8.5 to 8.7 by axis. Of three sites it is on the one that is lowest at a charge of +1, by 0.19 and 0.39 eV in PBEsol. Its other charges were started only there, and on another site its levels may differ. Of the four sites that S has, only three were calculated.", "Aligned by the mean electrostatic potential, HSE06's valence-band top lies 0.52 eV below r²SCAN's, and its conduction-band bottom 0.19 eV above r²SCAN's, whose gap is 2.24 eV with the supercell's settings. Unless it is said below, a deep level stays put while those edges move, so its depth changes by that edge's shift.", "The level (+1/−1) takes more than one electron at once (negative U), and there the charge 0 lies 0.30 eV higher.", "At a charge of +1, it has 1 Si at 1.61 Å, where S had 1 Si at 2.14 Å, 1 Zn at 2.36 Å and 2 Ag at 2.51 to 2.61 Å, and lies 0.6 Å off the site, and 2 Ag atoms have moved 0.7 Å away from the defect's site. At a charge of −1, it has 1 Zn at 1.90 Å and 2 Ag at 2.42 to 2.53 Å, where S had 1 Si at 2.14 Å, 1 Zn at 2.36 Å and 2 Ag at 2.51 to 2.61 Å, and lies 1.2 Å off the site, and one Ag atom has moved 1.3 Å towards the defect's site.", "At a charge of −1 the defect can capture a hole from the valence-band top, which frees 2.08 eV. The atoms then rearrange, by 25.2 amu^½ Å in mass-weighted distance, and give 1.05 eV to phonons, so the emission peaks at 1.03 eV. Of that relaxation, 0.08 eV is the correction for the cell's size, mostly for the ions' polarisation beyond it. The motion and its forces are only those within the cell. An atom moves by 1.5 Å or more, so that distance is too long if a like site lies nearer. By the forces that set off that motion, the phonons' mean energy is 18 meV, and so the Huang–Rhys factor is 57. That makes the band 0.33 eV wide at half its height in the cold, and 0.56 eV at 300 K. The two states' parabolas cross 0.25 eV up, which is the classical barrier to capture without light. Any error in HSE06's gap passes into these energies. This capture is at the level (0/−1), 2.08 eV above the valence-band top and 0.87 eV below the conduction-band bottom. That isn't among the levels above, since the state at a charge of 0 misses being stable by 0.30 eV where it comes nearest. In that state, with one unpaired electron and 61% of the atoms' spin on one Ag, one Zn and one S, it has 1 Si at 1.61 Å, where S had 1 Si at 2.14 Å, 1 Zn at 2.36 Å and 2 Ag at 2.51 to 2.61 Å, and lies 0.7 Å off the site, and one S atom has moved 1.2 Å towards the defect's site. One pair of parabolas doesn't describe so long a move, so the phonons' energy, the Huang–Rhys factor and the barrier can't be trusted. In our tests in GaN, this method's emission peaks were 0.15 to 0.9 eV too low.", "F₂ is taken as no richer than at 1000 K and 1 bar, and all else is at 0 K. With the Fermi level less than 0.24 eV above the valence-band top its energy is below zero, so it would form until it had pushed the Fermi level back.", "Only the nearest neighbours are listed, so longer bonds may be left out. HSE06 often makes so wide a gap too narrow, by a few tenths of an eV or, in the widest, by over 2 eV, so levels may lie further from one edge or both than is given, and one just inside the true gap may be missed. The edges' error also passes into the formation energies of charged states, and of those with a shallow or localised carrier."]}, "run_times": {"this_property": ["Our DFT code, r²SCAN single point (16 atoms, 36 k-points): 14 s on 4 vCPUs (AMD EPYC).", "Our DFT code, HSE06 single point with band energies (16 atoms, 36 k-points, bands at 1 k-point): 2.1 min on 16 vCPUs (AMD EPYC).", "Our DFT code, r²SCAN single point with band energies (16 atoms, 60 k-points, bands at 4 k-points): 22 s on 4 vCPUs (AMD EPYC).", "Our DFT code, r²SCAN DFPT Γ-point phonons, permittivity and Born charges with their ground state (16 atoms, 48 k-points, further k-points of its own for the field's response): 1.8 min on 16 vCPUs (AMD EPYC).", "pydefect, finite-size charge corrections, 15 runs: 1 to 3 s each on 4 vCPUs (AMD EPYC), summing to 34 s.", "Its runs, timed or not, include those on the perfect crystal, and any on an element, but not those behind its hull of competing phases."]}}